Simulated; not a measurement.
{"subject": "Diffusion of C as an interstitial along the coincidence interface of tetragonal MoSi2(110) with TiN(001)", "series": ["Interstitials diffusing along the coincidence interface of tetragonal MoSi2(110) with TiN(001), in which the moving element changes", "Diffusion of C as an interstitial along interfaces of MoSi2 (C11b), in which the liner or cap changes"], "method": "Plane-wave PAW r²SCAN, at a cutoff of 510 eV, with no spin–orbit coupling, zero-point energy, tunnelling or entropy. The periodic cell has 204 sites and one defect, 9.0 Å from its images. Its size is fixed, as are the atoms at its second interface, 13.7 Å away through the MoSi2 and 9.2 Å on the other side. The perfect crystal's cell has 81 sites, and meshes that are about as dense. The perfect crystal's lowest form, and another that our calculation of its segregation found, were also relaxed in r²SCAN in a cell of 432 sites, where that method puts the other one lower. That changes its lowest energy by -0.12 eV in r²SCAN, -0.04 eV in PBEsol and -0.03 eV in RPBE, and the segregation energies count from there. The perfect crystal's barriers are still the smaller cell's. A learned potential proposed the defect's forms and the hops between them, some of several atoms at once, from 4.5 Å into the MoSi2, where heights are negative, to 1.0 Å beyond the interface. The guest wasn't tried on the sites of the TiN or inside that, where it may lie lower. An optimiser of ours then relaxed on r²SCAN's forces the forms that might be lowest, and the forms and saddles of the lowest routes, aiming at 0.03 eV/Å, on 4 k-points and with a Gaussian smearing of 0.25 eV. Those runs had no spin. Hops in which atoms pass from site to site in a ring round the cell, or that take an antisite about half its width from the rest of the defect, were left out. Each relaxed hop was traced from end to end, in steps that move no atom by more than about 1 Å, so a short one may have no points but its ends and its top. No frequencies were calculated. Each energy is a single point on 22 k-points, with a search for lower electronic states, extrapolated from a smearing of 0.15 eV. There the program solves a few k-points and interpolates to the rest, and the search's trials take a coarser mesh. The other methods are such single points on r²SCAN's deciding structures, on 22 k-points, scaled to their own volume of MoSi2: PBEsol (480 eV, lengths × 0.9978) and RPBE (480 eV, lengths × 1.0101). Lengths, charges and moments are r²SCAN's. A route is a chain of hops that carries C on without end, at least partly along the named direction, and its migration barrier is its highest point over that defect's lowest form. Each migration barrier counts from the lowest state in its own cell, so where the interface binds the mover it can have a higher one than the crystal and still carry more.", "known_errors": "In random cases without a gap, a second search, twice as hard and on another potential, changed the easiest direction's value by 0.03 eV on average (2% of the mean value), and by over 0.1 eV in 4 of 32, and the other direction's by 0.02 eV on average (1% of the mean value), and by over 0.1 eV in 3 of 32. In tests, mostly of metals' grain boundaries, a new search in a cell of about twice the area changed the easiest direction's value by 0.15 eV on average (8% of the mean value), and by over 0.1 eV in 7 of 12, and the other direction's by 0.13 eV on average (6% of the mean value), and by over 0.1 eV in 3 of 11. One ordered boundary or interface at 0 K isn't a real one, which is more disordered and has many routes. In MoSi2 and WSi2 a defect's energy can converge slowly with the cell's size. So a weak binding's sign may differ at a lower coverage. ", "lab_check": "This sort missed its lab check, of activation energies along wires' interfaces. Differences between liners or caps were off by 0.39 eV, or 128% of their measured size. Real liners and caps are often amorphous, and ours are crystals.", "clean_interface": {"method": "r²SCAN", "surface_cells_of_wire_and_partner": [6, 12], "angle_between_their_shortest_lattice_vectors_deg": 1.7, "wire_strain_percent": 0, "partner_principal_strains_percent": [2.7, -3.8], "wire_thickness_A": 13.7, "partner_thickness_A": 9.2, "wire_atoms_in_a_full_layer": 18, "wire_atoms_added_at_the_interface": 0, "wires_outer_layers": [{"atoms": 18, "spacing_from_the_partners_first_layer_A": 2.57}], "pairs_across_the_interface": {"Mo-N": {"shortest_A": 2.45, "within_2.7_A": {"pairs_per_nm2": 3.8, "mean_A": 2.54}}, "Mo-Ti": {"shortest_A": 2.78, "within_3.77_A": {"pairs_per_nm2": 16.9, "mean_A": 3.21}}, "Si-N": {"shortest_A": 2.71}, "Si-Ti": {"shortest_A": 2.65, "within_3.25_A": {"pairs_per_nm2": 18.8, "mean_A": 2.9}}}, "work_of_separation_J_m2": 1.18, "work_of_parting_one_layer_within_the_wire_J_m2": 3.23, "found_by": "learned potentials' searches over translations and the number of the wire's formula units, with the lowest forms relaxed in r²SCAN. The orientation and termination were chosen, and the interface was kept sharp."}, "in_the_perfect_crystal": [{"defect": "C as an interstitial", "searched": {"PET-MAD": {"starts": 30, "forms": 3, "paths": 85}, "r²SCAN": {"forms": 2, "paths": 3, "further_tops_looked_at": 8}}, "forms": [{"form": "A", "C": {"neighbours_A": {"Si": [1.84, 1.84, 1.95], "Mo": [2.03, 2.19]}, "next_atom_beyond_those_A": 2.4, "Voronoi_volume_A3": 8.4, "Bader_charge_e": -2.57}, "over_the_lowest_form_eV": {"r²SCAN": 0.0}}, {"form": "B", "C": {"neighbours_A": {"Si": [1.95, 1.95, 1.95, 1.96]}, "next_atom_beyond_those_A": 2.53, "Voronoi_volume_A3": 8.8, "Bader_charge_e": -2.68}, "over_the_lowest_form_eV": {"r²SCAN": 0.36}}], "main_hops": [{"hop": 1, "between_forms": ["B", "B"], "atoms_that_move_A": [["C", 3.94]], "C_at_the_top": {"neighbours_A": {"Si": [1.81, 1.91], "Mo": [2.0, 2.0]}, "next_atom_beyond_those_A": 2.49, "Voronoi_volume_A3": 8.7, "Bader_charge_e": -2.14}, "top_over_its_two_ends_eV": {"r²SCAN": [0.16, 0.16]}, "top_over_the_lowest_form_eV": {"r²SCAN": 0.52}}], "lowest_route_in_any_direction": {"hops_in_a_repeat": 2, "repeat_A": 7.82, "highest_hop": 1, "migration_barrier_eV": {"r²SCAN": 0.52, "PBEsol": 0.4, "RPBE": 0.36}}}], "at_the_interface": [{"defect": "C as an interstitial", "searched": {"PET-MAD": {"starts": 199, "forms": 76, "paths": 753}, "r²SCAN": {"forms": 25, "paths": 25, "further_tops_looked_at": 35}}, "forms": [{"form": "A", "C": {"height_A": -0.61, "neighbours_A": {"Si": [1.77, 1.78]}, "next_atom_beyond_those_A": 2.05, "Voronoi_volume_A3": 10.0, "Bader_charge_e": -2.35}, "over_the_lowest_form_eV": {"r²SCAN": 0.0}}, {"form": "B", "C": {"height_A": -0.52, "neighbours_A": {"Si": [1.81, 1.82]}, "next_atom_beyond_those_A": 2.06, "Voronoi_volume_A3": 9.7, "Bader_charge_e": -2.3}, "over_the_lowest_form_eV": {"r²SCAN": 0.05}}, {"form": "C", "C": {"height_A": -0.54, "neighbours_A": {"Si": [1.8, 1.8]}, "next_atom_beyond_those_A": 2.14, "Voronoi_volume_A3": 9.7, "Bader_charge_e": -2.31}, "over_the_lowest_form_eV": {"r²SCAN": 0.1}}, {"form": "D", "C": {"height_A": -0.56, "neighbours_A": {"Si": [1.82, 1.82]}, "next_atom_beyond_those_A": 2.14, "Voronoi_volume_A3": 9.1, "Bader_charge_e": -2.37}, "over_the_lowest_form_eV": {"r²SCAN": 0.15}}, {"form": "E", "C": {"height_A": -0.47, "neighbours_A": {"Si": [1.79, 1.83]}, "next_atom_beyond_those_A": 2.24, "Voronoi_volume_A3": 9.3, "Bader_charge_e": -2.33}, "over_the_lowest_form_eV": {"r²SCAN": 0.16}}, {"form": "F", "C": {"height_A": -0.34, "neighbours_A": {"Si": [1.84, 1.84]}, "next_atom_beyond_those_A": 2.18, "Voronoi_volume_A3": 9.1, "Bader_charge_e": -2.28}, "over_the_lowest_form_eV": {"r²SCAN": 0.37}}, {"form": "G", "C": {"height_A": -0.08, "neighbours_A": {"N": [1.41]}, "next_atom_beyond_those_A": 1.92, "Voronoi_volume_A3": 9.4, "Bader_charge_e": -1.28}, "over_the_lowest_form_eV": {"r²SCAN": 0.48}}, {"form": "H", "C": {"height_A": 0.04, "neighbours_A": {"N": [1.4]}, "next_atom_beyond_those_A": 1.93, "Voronoi_volume_A3": 8.8, "Bader_charge_e": -1.08}, "over_the_lowest_form_eV": {"r²SCAN": 0.5}}, {"form": "I", "C": {"height_A": 0.18, "neighbours_A": {"N": [1.41]}, "next_atom_beyond_those_A": 1.89, "Voronoi_volume_A3": 8.4, "Bader_charge_e": -1.07}, "over_the_lowest_form_eV": {"r²SCAN": 0.51}}, {"form": "J", "C": {"height_A": 0.11, "neighbours_A": {"N": [1.39]}, "next_atom_beyond_those_A": 2.12, "Voronoi_volume_A3": 8.7, "Bader_charge_e": -0.9}, "over_the_lowest_form_eV": {"r²SCAN": 0.78}}, {"form": "K", "C": {"height_A": -0.38, "neighbours_A": {"Si": [1.83, 1.84]}, "next_atom_beyond_those_A": 2.1, "Voronoi_volume_A3": 9.1, "Bader_charge_e": -2.26}, "over_the_lowest_form_eV": {"r²SCAN": 0.79}}, {"form": "L", "C": {"height_A": 0.13, "neighbours_A": {"N": [1.37]}, "next_atom_beyond_those_A": 2.0, "Voronoi_volume_A3": 8.6, "Bader_charge_e": -0.82}, "over_the_lowest_form_eV": {"r²SCAN": 0.97}}], "main_hops": [{"hop": 1, "between_forms": ["I", "F"], "atoms_that_move_A": [["C", 1.13]], "C_at_the_top": {"height_A": -0.05, "neighbours_A": {"Si": [1.86, 2.26], "N": [1.87], "Ti": [2.05, 2.09], "Mo": [2.07]}, "next_atom_beyond_those_A": 2.68, "Voronoi_volume_A3": 8.7, "Bader_charge_e": -1.63}, "top_over_its_two_ends_eV": {"r²SCAN": [0.5, 0.63]}, "top_over_the_lowest_form_eV": {"r²SCAN": 1.0}}, {"hop": 2, "between_forms": ["K", "H"], "atoms_that_move_A": [["C", 1.12]], "C_at_the_top": {"height_A": -0.26, "neighbours_A": {"Si": [1.87, 1.87], "Ti": [2.03], "N": [2.2], "Mo": [2.23]}, "next_atom_beyond_those_A": 2.54, "Voronoi_volume_A3": 9.4, "Bader_charge_e": -2.12}, "top_over_its_two_ends_eV": {"r²SCAN": [0.27, 0.56]}, "top_over_the_lowest_form_eV": {"r²SCAN": 1.06}}, {"hop": 3, "between_forms": ["E", "I"], "atoms_that_move_A": [["C", 1.74]], "C_at_the_top": {"height_A": -0.06, "neighbours_A": {"N": [1.42]}, "next_atom_beyond_those_A": 1.87, "Voronoi_volume_A3": 8.9, "Bader_charge_e": -1.23}, "top_over_its_two_ends_eV": {"r²SCAN": [0.99, 0.64]}, "top_over_the_lowest_form_eV": {"r²SCAN": 1.15}}, {"hop": 4, "between_forms": ["D", "J"], "atoms_that_move_A": [["C", 1.19]], "C_at_the_top": {"height_A": -0.17, "neighbours_A": {"N": [1.82], "Si": [1.93, 1.95], "Ti": [2.17, 2.2], "Mo": [2.19]}, "next_atom_beyond_those_A": 2.68, "Voronoi_volume_A3": 9.0, "Bader_charge_e": -1.74}, "top_over_its_two_ends_eV": {"r²SCAN": [1.13, 0.5]}, "top_over_the_lowest_form_eV": {"r²SCAN": 1.28}}, {"hop": 5, "between_forms": ["G", "E"], "atoms_that_move_A": [["C", 2.0]], "C_at_the_top": {"height_A": -0.05, "neighbours_A": {"Si": [1.82], "N": [1.88], "Ti": [2.0, 2.12], "Mo": [2.07]}, "next_atom_beyond_those_A": 2.55, "Voronoi_volume_A3": 9.0, "Bader_charge_e": -1.54}, "top_over_its_two_ends_eV": {"r²SCAN": [0.9, 1.23]}, "top_over_the_lowest_form_eV": {"r²SCAN": 1.38}}, {"hop": 6, "between_forms": ["F", "C"], "atoms_that_move_A": [["C", 2.1]], "C_at_the_top": {"height_A": -0.53, "neighbours_A": {"Si": [1.77], "Mo": [1.91], "Ti": [2.04]}, "next_atom_beyond_those_A": 2.37, "Voronoi_volume_A3": 10.2, "Bader_charge_e": -1.7}, "top_over_its_two_ends_eV": {"r²SCAN": [1.14, 1.41]}, "top_over_the_lowest_form_eV": {"r²SCAN": 1.51}}, {"hop": 7, "between_forms": ["L", "K"], "atoms_that_move_A": [["C", 1.25]], "C_at_the_top": {"height_A": -0.12, "neighbours_A": {"N": [1.85], "Si": [1.89, 2.26], "Ti": [2.03, 2.05], "Mo": [2.04]}, "next_atom_beyond_those_A": 2.62, "Voronoi_volume_A3": 8.6, "Bader_charge_e": -1.58}, "top_over_its_two_ends_eV": {"r²SCAN": [0.6, 0.77]}, "top_over_the_lowest_form_eV": {"r²SCAN": 1.56}}], "lowest_route_along_[-111]": {"hops_in_a_repeat": 6, "repeat_A": {"[-111]": 9.04, "the normal to [-111]": 0.0}, "highest_hop": 5, "migration_barrier_eV": {"r²SCAN": 1.38, "PBEsol": 1.21, "RPBE": 1.21}}, "lowest_route_along_the_normal_to_[-111]": {"hops_in_a_repeat": 12, "repeat_A": {"[-111]": 6.74, "the normal to [-111]": 11.76}, "highest_hop": 7, "migration_barrier_eV": {"r²SCAN": 1.56, "PBEsol": 1.35, "RPBE": 1.34}}}], "result": {"in the perfect crystal": {"migration_barrier_eV": {"r²SCAN": 0.52, "PBEsol": 0.4, "RPBE": 0.36}}, "along [-111]": {"migration_barrier_eV": {"r²SCAN": 1.38, "PBEsol": 1.21, "RPBE": 1.21}}, "along the normal to [-111]": {"migration_barrier_eV": {"r²SCAN": 1.56, "PBEsol": 1.35, "RPBE": 1.34}}, "segregation_energy_eV_negative_if_bound": {"r²SCAN": -3.55, "PBEsol": -3.13, "RPBE": -3.16}, "easiest_top_over_the_lowest_state_in_the_perfect_crystal_eV": {"r²SCAN": -2.16, "PBEsol": -1.92, "RPBE": -1.95}, "easiest_direction_less_the_perfect_crystal_eV": {"r²SCAN": 0.86, "PBEsol": 0.81, "RPBE": 0.85}, "agreement": "The methods agree on the sign. In r²SCAN, PBEsol and RPBE the migration barrier is higher along the interface. They span 0.05 eV, or 6% of the largest.", "with_the_segregation_energy_counted": {"about": "That difference plus the segregation energy is the change in the activation energy of the flux that this defect carries, while it's dilute and in equilibrium with the perfect crystal. A strongly bound one soon fills its sites, and then gains less. Another defect may carry more.", "easiest_direction_less_the_perfect_crystal_eV": {"r²SCAN": -2.68, "PBEsol": -2.32, "RPBE": -2.31}, "agreement": "The methods agree on the sign. In r²SCAN, PBEsol and RPBE that flux has a lower activation energy along the interface. They span 0.37 eV, or 14% of the largest."}, "log10_rates": {"about": "The common logarithm of (kT/h) exp(−E/kT), per second, with that migration barrier as E. The prefactor is assumed, and entropies and correlation are left out, so it may be off by a few powers of ten. It's for a defect that is already there.", "at_100_C": {"easiest direction": {"r²SCAN": -5.7, "PBEsol": -3.5, "RPBE": -3.5, "spread": 2.2}, "perfect crystal": {"r²SCAN": 5.9, "PBEsol": 7.5, "RPBE": 8.0, "spread": 2.1}}, "at_400_C": {"easiest direction": {"r²SCAN": 2.8, "PBEsol": 4.1, "RPBE": 4.1, "spread": 1.3}, "perfect crystal": {"r²SCAN": 9.3, "PBEsol": 10.2, "RPBE": 10.5, "spread": 1.2}}}}, "structures": {"of": "C as an interstitial, at the interface, relaxed in r²SCAN", "cell_A": [[9.0347, 0.0, 0.0], [-2.2909, 11.755, 0.0], [0.0, 0.0, 22.8702]], "interface_at_z_A": 11.44, "symbols": "Mo Si Si Mo Si Si Mo Si Si Mo Si Si Mo Si Si Mo Si Si Ti N Ti N Ti N Ti N Ti N Ti N Ti N Ti N Ti N Ti N Ti N Ti N Mo Si Si Mo Si Si Mo Si Si Mo Si Si Mo Si Si Mo Si Si Mo Si Si Mo Si Si Mo Si Si Mo Si Si Mo Si Si Mo Si Si Mo Si Si Mo Si Si Mo Si Si Mo Si Si Mo Si Si Mo Si Si Mo Si Si Mo Si Si Mo Si Si Mo Si Si Mo Si Si Mo Si Si Mo Si Si Mo Si Si Mo Si Si Mo Si Si Mo Si Si Mo Si Si Ti N Ti N Ti N Ti N Ti N Ti N Ti N Ti N Ti N Ti N Ti N Ti N Ti N Ti N Ti N Ti N Ti N Ti N Ti N Ti N Ti N Ti N Ti N Ti N Ti N Ti N Ti N Ti N Ti N Ti N Ti N Ti N Ti N Ti N Ti N Ti N C", "lowest_form_A": [[-1.86, 11.31, 21.63], [2.81, 0.73, 21.7], [0.38, 2.22, 21.7], [2.78, 11.27, 21.72], [7.23, 0.85, 21.84], [4.99, 2.1, 21.84], [2.75, 3.39, 21.63], [4.94, 4.86, 21.77], [2.68, 6.05, 21.71], [0.45, 7.35, 21.88], [2.72, 8.62, 21.72], [0.43, 9.92, 21.66], [7.16, 3.44, 21.72], [0.46, 4.78, 21.66], [7.21, 6.08, 21.72], [4.96, 7.35, 21.97], [7.25, 8.65, 21.71], [4.99, 9.84, 21.77], [1.74, 4.43, 19.09], [0.23, 2.97, 19.02], [1.59, 1.47, 19.49], [-2.27, 11.72, 19.24], [-0.84, 10.27, 19.09], [6.53, 8.81, 19.05], [-1.04, 7.37, 19.09], [6.38, 5.88, 19.01], [7.87, 4.49, 19.14], [6.28, 2.97, 19.23], [7.77, 1.58, 19.3], [3.65, 11.73, 19.23], [5.1, 10.34, 19.16], [3.55, 8.82, 19.01], [4.96, 7.35, 19.36], [3.4, 5.89, 19.05], [4.83, 4.37, 19.16], [3.17, 2.99, 19.24], [4.45, 1.37, 19.3], [0.66, 11.74, 19.02], [2.06, 10.21, 19.14], [0.54, 8.8, 19.04], [1.94, 7.34, 19.09], [0.35, 5.9, 19.04], [-0.68, 9.32, 1.12], [1.59, 10.58, 1.06], [1.58, 0.14, 1.06], [3.83, 9.32, 1.15], [6.12, 10.61, 1.06], [6.11, 0.12, 1.11], [3.84, 1.44, 1.09], [6.12, 2.78, 1.12], [3.82, 4.05, 1.06], [1.58, 5.34, 1.12], [3.82, 6.68, 1.15], [1.58, 7.98, 1.11], [8.39, 1.47, 1.09], [1.61, 2.76, 1.05], [-0.69, 4.08, 1.07], [6.1, 5.34, 1.15], [-0.67, 6.68, 1.11], [6.12, 7.98, 1.16], [0.45, 7.31, 3.38], [2.72, 8.62, 3.37], [0.44, 9.92, 3.35], [4.97, 7.31, 3.38], [7.24, 8.63, 3.36], [4.96, 9.92, 3.36], [2.7, 11.24, 3.36], [7.26, 0.79, 3.36], [4.97, 2.08, 3.36], [2.72, 3.38, 3.35], [4.98, 4.7, 3.36], [2.7, 5.99, 3.37], [-1.81, 11.24, 3.35], [2.74, 0.78, 3.35], [0.46, 2.09, 3.36], [7.24, 3.38, 3.36], [0.47, 4.7, 3.36], [7.22, 6.0, 3.37], [1.59, 5.32, 5.63], [3.85, 6.64, 5.62], [1.58, 7.93, 5.62], [6.11, 5.32, 5.62], [-0.66, 6.64, 5.62], [6.09, 7.93, 5.61], [3.84, 9.26, 5.61], [6.11, 10.57, 5.6], [6.11, 0.1, 5.6], [3.85, 1.42, 5.62], [6.12, 2.73, 5.6], [3.83, 4.01, 5.61], [-0.68, 9.26, 5.62], [1.59, 10.56, 5.6], [1.6, 0.11, 5.6], [8.38, 1.42, 5.62], [1.61, 2.72, 5.61], [-0.67, 4.02, 5.61], [2.72, 3.33, 7.91], [4.97, 4.67, 7.84], [2.7, 5.95, 7.93], [7.25, 3.34, 7.86], [0.49, 4.66, 7.9], [7.24, 5.94, 7.88], [4.97, 7.26, 7.84], [7.26, 8.58, 7.84], [4.97, 9.88, 7.83], [2.7, 11.22, 7.84], [7.27, 0.77, 7.85], [4.96, 2.03, 7.87], [0.47, 7.25, 7.87], [2.72, 8.58, 7.87], [0.45, 9.88, 7.87], [-1.8, 11.23, 7.86], [2.75, 0.74, 7.9], [0.46, 2.05, 7.91], [3.92, 1.34, 10.2], [6.1, 2.72, 10.02], [3.86, 3.98, 10.08], [8.33, 1.43, 10.17], [1.66, 2.6, 10.17], [-0.73, 4.06, 10.1], [6.08, 5.26, 10.0], [-0.6, 6.61, 10.19], [6.2, 7.63, 9.99], [3.88, 9.26, 9.97], [6.04, 10.75, 9.99], [6.12, 0.04, 10.01], [1.59, 5.25, 10.2], [3.82, 6.67, 10.14], [1.58, 7.93, 10.16], [-0.7, 9.21, 10.01], [1.61, 10.47, 10.09], [1.59, 0.08, 10.19], [6.58, 8.9, 12.81], [4.99, 7.4, 12.88], [6.42, 6.01, 12.78], [4.8, 4.42, 12.81], [6.36, 3.09, 12.67], [4.54, 1.46, 12.62], [3.61, 11.68, 12.66], [2.1, 10.3, 12.79], [3.53, 8.78, 12.79], [1.98, 7.41, 12.84], [3.41, 5.88, 12.74], [1.79, 4.54, 12.68], [3.12, 2.96, 12.57], [1.58, 1.52, 12.86], [0.66, 11.76, 12.68], [-0.91, 10.3, 12.84], [0.53, 8.86, 12.84], [-1.07, 7.4, 12.83], [0.36, 5.94, 12.84], [7.86, 4.48, 12.82], [0.29, 3.04, 12.37], [7.69, 1.55, 12.62], [0.04, 0.09, 12.8], [5.14, 10.39, 12.94], [4.95, 7.37, 14.89], [3.38, 5.89, 14.84], [4.81, 4.41, 14.86], [3.2, 2.97, 14.84], [4.6, 1.51, 14.81], [3.0, 0.05, 14.84], [2.15, 10.34, 14.89], [0.54, 8.85, 14.87], [1.98, 7.38, 14.91], [0.37, 5.91, 14.86], [1.79, 4.43, 14.9], [0.2, 2.98, 14.86], [1.6, 1.53, 14.85], [9.03, 0.05, 14.89], [-0.88, 10.34, 14.93], [6.55, 8.87, 14.92], [-1.07, 7.38, 14.93], [6.39, 5.9, 14.86], [7.8, 4.4, 14.86], [6.21, 2.96, 14.84], [7.62, 1.52, 14.86], [6.01, 0.06, 14.87], [5.12, 10.34, 14.91], [3.55, 8.86, 14.87], [3.42, 5.91, 17.01], [1.79, 4.42, 17.01], [3.19, 2.93, 17.03], [1.6, 1.5, 17.03], [3.02, 0.06, 17.01], [-0.89, 10.31, 17.04], [0.54, 8.84, 16.97], [-1.06, 7.37, 17.03], [0.36, 5.89, 16.96], [7.81, 4.42, 17.03], [0.17, 2.91, 17.02], [7.62, 1.49, 17.07], [9.04, 0.05, 17.02], [5.13, 10.33, 17.08], [6.51, 8.81, 17.02], [4.97, 7.36, 17.04], [6.36, 5.9, 17.0], [4.79, 4.4, 17.05], [6.22, 2.94, 17.03], [4.61, 1.5, 17.06], [6.01, 0.05, 17.06], [2.13, 10.32, 17.04], [3.56, 8.82, 17.0], [1.96, 7.35, 17.02], [6.12, 9.18, 10.82]], "top_of_the_easiest_route_A": [[-1.86, 11.31, 21.63], [2.81, 0.73, 21.7], [0.38, 2.22, 21.7], [2.78, 11.27, 21.72], [7.23, 0.85, 21.84], [4.99, 2.1, 21.84], [2.75, 3.39, 21.63], [4.94, 4.86, 21.77], [2.68, 6.05, 21.71], [0.45, 7.35, 21.88], [2.72, 8.62, 21.72], [0.43, 9.92, 21.66], [7.16, 3.44, 21.72], [0.46, 4.78, 21.66], [7.21, 6.08, 21.72], [4.96, 7.35, 21.97], [7.25, 8.65, 21.71], [4.99, 9.84, 21.77], [1.74, 4.43, 19.09], [0.23, 2.97, 19.02], [1.59, 1.47, 19.49], [-2.27, 11.72, 19.24], [-0.84, 10.27, 19.09], [6.53, 8.81, 19.05], [-1.04, 7.37, 19.09], [6.38, 5.88, 19.01], [7.87, 4.49, 19.14], [6.28, 2.97, 19.23], [7.77, 1.58, 19.3], [3.65, 11.73, 19.23], [5.1, 10.34, 19.16], [3.55, 8.82, 19.01], [4.96, 7.35, 19.36], [3.4, 5.89, 19.05], [4.83, 4.37, 19.16], [3.17, 2.99, 19.24], [4.45, 1.37, 19.3], [0.66, 11.74, 19.02], [2.06, 10.21, 19.14], [0.54, 8.8, 19.04], [1.94, 7.34, 19.09], [0.35, 5.9, 19.04], [-0.71, 9.37, 1.12], [1.56, 10.64, 1.07], [1.55, 0.2, 1.06], [3.8, 9.37, 1.15], [6.09, 10.66, 1.06], [6.08, 0.18, 1.12], [3.81, 1.49, 1.09], [6.09, 2.84, 1.12], [3.79, 4.1, 1.07], [1.55, 5.39, 1.12], [3.79, 6.73, 1.16], [1.54, 8.04, 1.11], [8.35, 1.52, 1.09], [1.58, 2.82, 1.06], [-0.72, 4.13, 1.07], [6.07, 5.39, 1.15], [-0.7, 6.73, 1.11], [6.08, 8.04, 1.16], [0.39, 7.41, 3.38], [2.66, 8.72, 3.37], [0.38, 10.02, 3.36], [4.91, 7.41, 3.39], [7.19, 8.73, 3.37], [4.9, 10.02, 3.36], [2.64, 11.34, 3.36], [7.21, 0.89, 3.36], [4.91, 2.18, 3.37], [2.66, 3.48, 3.36], [4.92, 4.8, 3.36], [2.64, 6.09, 3.37], [-1.87, 11.34, 3.36], [2.68, 0.88, 3.36], [0.4, 2.19, 3.37], [7.19, 3.48, 3.37], [0.41, 4.8, 3.36], [7.16, 6.1, 3.37], [1.5, 5.47, 5.63], [3.77, 6.79, 5.62], [1.48, 8.09, 5.62], [6.02, 5.48, 5.62], [-0.75, 6.79, 5.62], [6.01, 8.09, 5.62], [3.76, 9.4, 5.61], [6.03, 10.72, 5.61], [6.03, 0.25, 5.61], [3.77, 1.56, 5.62], [6.04, 2.88, 5.62], [3.75, 4.16, 5.62], [-0.77, 9.41, 5.62], [1.5, 10.71, 5.61], [1.51, 0.26, 5.62], [8.3, 1.56, 5.63], [1.52, 2.87, 5.63], [-0.76, 4.17, 5.61], [2.62, 3.52, 7.9], [4.85, 4.86, 7.87], [2.59, 6.14, 7.89], [7.14, 3.52, 7.86], [0.35, 4.85, 7.88], [7.12, 6.15, 7.89], [4.86, 7.46, 7.86], [7.16, 8.78, 7.89], [4.86, 10.08, 7.84], [2.58, 11.41, 7.84], [7.17, 0.96, 7.88], [4.86, 2.23, 7.88], [0.33, 7.49, 7.86], [2.59, 8.77, 7.85], [0.32, 10.08, 7.89], [-1.91, 11.4, 7.91], [2.64, 0.94, 7.91], [0.35, 2.24, 7.93], [3.82, 1.56, 10.16], [5.97, 2.99, 10.04], [3.7, 4.2, 10.18], [8.2, 1.61, 10.24], [1.54, 2.9, 10.19], [-0.83, 4.27, 10.14], [5.98, 5.54, 10.03], [-0.74, 6.85, 10.15], [5.9, 8.31, 10.03], [3.69, 9.48, 9.95], [5.95, 10.78, 10.1], [6.02, 0.25, 10.0], [1.41, 5.52, 10.02], [3.58, 6.95, 10.1], [1.42, 8.14, 10.16], [-0.8, 9.51, 10.23], [1.51, 10.71, 10.05], [1.46, 0.39, 10.17], [6.62, 8.72, 12.65], [4.94, 7.28, 12.87], [6.48, 5.84, 12.88], [4.84, 4.34, 12.89], [6.36, 2.98, 12.66], [4.58, 1.4, 12.62], [3.62, 11.61, 12.66], [2.12, 10.23, 12.8], [3.52, 8.65, 12.7], [2.04, 7.28, 12.84], [3.44, 5.73, 12.36], [1.87, 4.4, 12.89], [3.2, 2.89, 12.75], [1.62, 1.44, 12.85], [0.64, 11.68, 12.4], [-0.85, 10.15, 12.64], [0.58, 8.76, 12.83], [-0.92, 7.3, 12.94], [0.48, 5.87, 12.81], [7.88, 4.39, 12.82], [0.28, 2.98, 12.54], [7.72, 1.48, 12.6], [0.09, -0.03, 12.55], [5.21, 10.26, 12.8], [4.99, 7.3, 14.86], [3.42, 5.84, 14.91], [4.82, 4.36, 14.89], [3.22, 2.89, 14.88], [4.64, 1.43, 14.84], [3.02, -0.03, 14.84], [2.18, 10.29, 14.85], [0.58, 8.8, 14.86], [2.03, 7.31, 14.92], [0.41, 5.84, 14.88], [1.84, 4.39, 14.91], [0.22, 2.9, 14.85], [1.61, 1.43, 14.81], [9.06, -0.03, 14.82], [-0.87, 10.28, 14.89], [6.59, 8.79, 14.83], [-1.01, 7.32, 14.92], [6.42, 5.84, 14.92], [7.84, 4.34, 14.9], [6.24, 2.89, 14.85], [7.64, 1.42, 14.81], [6.05, -0.02, 14.82], [5.16, 10.26, 14.82], [3.58, 8.8, 14.84], [3.44, 5.88, 17.05], [1.81, 4.39, 17.04], [3.21, 2.9, 17.02], [1.6, 1.45, 17.02], [3.02, 0.02, 17.01], [-0.88, 10.28, 17.0], [0.56, 8.82, 16.96], [-1.04, 7.35, 17.02], [0.39, 5.86, 16.98], [7.82, 4.38, 17.04], [0.18, 2.87, 17.02], [7.63, 1.45, 17.05], [9.04, 0.0, 17.02], [5.16, 10.29, 17.04], [6.53, 8.8, 17.02], [4.98, 7.34, 17.02], [6.38, 5.87, 17.01], [4.81, 4.37, 17.07], [6.23, 2.89, 17.05], [4.62, 1.46, 17.06], [6.03, 0.0, 17.01], [2.14, 10.29, 17.02], [3.58, 8.79, 17.0], [1.98, 7.33, 17.02], [6.08, 7.11, 11.38]]}, "run_times": ["search for forms and paths on the learned potential PET-MAD (205 atoms): 6,302 s on 16 vCPUs (AMD EPYC).", "r²SCAN relaxations of forms, paths and saddles in the DFT code, 18 runs (205 atoms): 19 to 328 s each on one H100.", "force constants on the learned potential PET-MAD, from which DFT's optimiser starts, 17 runs (205 atoms): 56 to 511 s each on 8 vCPUs (AMD EPYC, Intel Xeon).", "search for forms and paths on the learned potential PET-MAD, 18 runs (82 to 205 atoms): 27 to 3,637 s each on 8 vCPUs (AMD EPYC, Intel Xeon).", "r²SCAN single point, with a search for lower electronic states, in the DFT code, 22 runs (205 to 433 atoms): 51 to 92 s each on one H100.", "PBEsol stresses of the perfect crystal, for its lattice, in the DFT code (3 atoms): 20 s on 16 vCPUs (AMD EPYC).", "PBEsol single point, with a search for lower electronic states, in the DFT code, 9 runs (204 to 433 atoms): 25 to 34 s each on one H100.", "RPBE stresses of the perfect crystal, for its lattice, in the DFT code (3 atoms): 19 s on 16 vCPUs (AMD EPYC).", "RPBE single point, with a search for lower electronic states, in the DFT code, 8 runs (205 to 433 atoms): 22 to 36 s each on one H100.", "r²SCAN single point, with a search for lower electronic states, in the DFT code (204 atoms): 56 s on one H200.", "RPBE single point, with a search for lower electronic states, in the DFT code (204 atoms): 26 s on one H200.", "r²SCAN relaxations of forms, paths and saddles in the DFT code, 8 runs (82 atoms): 98 to 4,771 s each on 8 vCPUs (AMD EPYC, Intel Xeon).", "r²SCAN single point, with a search for lower electronic states, in the DFT code, 6 runs (81 to 82 atoms): 231 to 675 s each on 8 vCPUs (AMD EPYC, Intel Xeon).", "PBEsol single point, with a search for lower electronic states, in the DFT code, 5 runs (81 to 82 atoms): 141 to 178 s each on 8 vCPUs (AMD EPYC, Intel Xeon).", "RPBE single point, with a search for lower electronic states, in the DFT code, 5 runs (81 to 82 atoms): 179 to 264 s each on 8 vCPUs (AMD EPYC, Intel Xeon).", "r²SCAN relaxation (82 atoms): 51 s on 8 vCPUs (AMD EPYC).", "rev-vdW-DF2 stresses of the perfect crystal, for its lattice, in the DFT code (3 atoms): 36 s on 16 vCPUs (Intel Xeon).", "rev-vdW-DF2 single point, with a search for lower electronic states, in the DFT code, 2 runs (81 to 82 atoms): 119 to 213 s each on 8 vCPUs (AMD EPYC, Intel Xeon).", "r²SCAN relaxation, 2 runs (433 atoms): 17 to 21 s each on one H100.", "rev-vdW-DF2 single point, with a search for lower electronic states, in the DFT code, 3 runs (432 to 433 atoms): 28 to 34 s each on one H100."]}